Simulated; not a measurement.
{"formula": "CsKPtF6", "space_group": "P-31c", "property": "electric field gradients and quadrupole couplings", "method": {"name": "r²SCAN", "program": "dft", "known_error": "In our tests on 74 crystals, 83 quadrupole couplings of various elements lay typically 10% from the measured ones, and within 25% four times in five, though small ones can be far off."}, "notes": ["The gradients are for atoms at rest. Vzz is the tensor's principal value of largest size. A coupling is the size of eQVzz/h, for the isotope's tabulated quadrupole moment Q (Stone, IAEA, INDC(NDS)-0833, 2021).", "Spin–orbit coupling is left out, which can move the gradients at and beside Pt. In our tests it moved some heavy elements' by next to nothing, and Bi's in Bi₂Se₃ by over half.", "The remaining notes are on the crystal's structure and ground state.", "In our tests on compounds of Rh, Ir, Pd, Pt or Au with oxygen or a halogen, the gap in r²SCAN was typically 30 to 50% narrower than HSE06's, which may itself be too wide.", "With spin–orbit coupling a gap in r²SCAN is usually too narrow, so it needn't be nearer the real one than the gap without."], "structure": {"cell": {"a": 6.345, "c": 11.461}, "sites": [["Cs", "2b", 0, 0, 0], ["K", "2c", "1/3", "2/3", 0.25], ["Pt", "2d", "2/3", "1/3", 0.25], ["F", "12i", 0.0798, 0.4154, 0.6533]], "relaxed_in": "r²SCAN", "starting_structure": "a calculated one from the Alexandria database"}, "values": {"sites": {"Cs": {"Vzz_1e21_V_per_m2": -0.67, "asymmetry": 0.0, "isotope": "133Cs", "quadrupole_coupling_size_MHz": 0.056, "highest_NQR_line_MHz": 0.012}, "K": {"Vzz_1e21_V_per_m2": 2.42, "asymmetry": 0.0, "Vzz_axis": "along c", "isotope": "39K", "quadrupole_coupling_size_MHz": 3.53, "highest_NQR_line_MHz": 1.76}, "Pt": {"Vzz_1e21_V_per_m2": null}, "F": {"Vzz_1e21_V_per_m2": 21.2, "asymmetry": 0.03}}}, "ground_state": {"method": "r²SCAN", "program": "dft", "energy_above_hull_meV_per_atom": 48, "magnetic_order": "none"}, "notes_on_the_results": {"notes": ["In 10²¹ V/m², Vzz comes out as −0.68 (asymmetry 0.00) at Pt. That isn't given as a value, since it's what is left of large parts that cancel, on which our codes have disagreed."]}, "run_times": {"this_property": ["r²SCAN single point with electric field gradients (18 atoms, 144 k-points): 26 s on 4 vCPUs (Intel Xeon)."]}}